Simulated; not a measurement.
{"material": "amorphous Ti₀.₉Zr₀.₁O₁.₇₁N₀.₁₉ on SiGe", "family": "amorphous insulators on silicon, germanium and other cubic channels", "design": {"channel": "SiGe", "host": "Ti", "guest": "Zr", "share": 0.1, "nitrogen": 0.1}, "what": "one periodic stack of amorphous Ti₀.₉Zr₀.₁O₁.₇₁N₀.₁₉ and SiGe(001), with two interfaces", "formula": "Ti38Zr4Ge44N10O85Si44", "method": "A stack is periodic, with two abrupt interfaces on SiGe(001), and has no native oxide, interlayer, hydrogen or fixed charge. The insulator has just enough extra anions to take the electrons of the faces' cut bonds. The channel is an unstrained, ordered cell of eight atoms, and not a random alloy. The insulator was melted and quenched between the faces by the learned potential PET-MAD, with every mass set to 25 u, under restraints that keep the channel whole, its back bonds free of anions, the anions apart and the film unpolarised. Then r²SCAN relaxed it for up to about eight steps at one k-point, with the channel's inner planes held, and lined up the two sides by the potentials at their atoms. The insulator's edges are medians over 6 cells of the glass alone, which PET-MAD quenched and r²SCAN relaxed. They are from PBE0 with 1/ε∞ of exact exchange, in one snapshot of PET-MAD's zero-point and 300 K vibrations. The channel's edges are HSE06's at r²SCAN's lattice, with the valence edge raised as spin–orbit coupling raises r²SCAN's. The code is our DFT code, but for the channel's lattice and spin–orbit shift and the glass's ε∞, which are VASP's.", "check_against_measurements": {"summary": "This method failed its check, against internal photoemission from one group on 12 channels and photoemission from seven groups on silicon. Between channels, a change in the insulator's conduction edge over the channel's valence edge was 0.68 eV off (root mean square), where 0.5 was allowed and predicting no change gives 0.70. A change of insulator was 0.69 eV off for electrons, against 0.64, and 0.87 for holes, against 0.92. Without silica, both were about twice as far off as predicting no change. Against internal photoemission, the conduction edges of insulators other than silica lay 0.5 eV too low on silicon, on average, and 0.5 eV too high on germanium. Barriers for holes were 0.7 eV too high on average, and Al₂O₃'s and HfO₂'s on silicon 0.9 to 2.3 eV too high. Nine of the alloy channels weren't compared, SiGe among them. The channel's gap, which the barrier for electrons subtracts, is unchecked, as are the density, the permittivity and the bonds.", "properties": {}}, "caveats": ["The potential feels no long-range field, and it sets where the ions near the interface end up, and so the interface's dipole. Melting eight pairs again in r²SCAN moved their mean barriers by up to 0.7 eV, and the standard errors leave that out.", "A stack has a gap if r²SCAN gives it over 0.3 eV at its one k-point. The others are averaged in, and the mean is unsound if they are the majority.", "By our own rule, a cell is partly crystallised if its cations' strongest Bragg peak is over half a perfect crystal's. Glassy ones have 0.15 to 0.4 of it, and some lie between.", "The hybrid's gaps of these glasses can miss those of real films by about 2 eV either way. Silica's is 9.9 eV against a measured 8.9 (Afanas'ev and Stesmans, 2000)."], "this_stack": {"electron_barrier_ev": 0.08, "hole_barrier_ev": 3.116, "r2scan_gap_at_one_k_point_ev": 0.223}, "mean_of_all_stacks": {"electron_barrier_ev": 0.428, "hole_barrier_ev": 2.77, "percent_with_a_gap": 80.0}, "partly_crystallised": false, "strongest_bragg_peak_of_the_cations": 0.338, "mean_atom_of_the_channel_faces": {"bonds_to_insulator_anions": 2.0, "bonds_to_insulator_cations": 0.0, "bonds_along_the_face": 0.0, "share_with_under_four_bonds": 0.062}, "largest_force_left_ev_angstrom": 0.127, "quench_ps": 13.8, "structure_from_learned_potential": {"lattice_angstrom": [[11.106, 0.0, 0.0], [0.0, 11.106, 0.0], [0.0, 0.0, 31.121]], "sites_fractional": [["Si", 0.0144, 0.0185, 0.4508], ["Ge", 0.2263, 0.2203, 0.4373], ["Si", 0.0283, 0.5093, 0.4485], ["Ge", 0.2268, 0.7389, 0.4468], ["Si", 0.5177, 0.0262, 0.4475], ["Ge", 0.7124, 0.2446, 0.4449], ["Si", 0.5386, 0.5074, 0.4552], ["Ge", 0.7373, 0.74, 0.45], ["Si", 0.1165, 0.373, 0.3992], ["Ge", 0.3765, 0.1102, 0.3973], ["Si", 0.1079, 0.8743, 0.4023], ["Ge", 0.3879, 0.6196, 0.4092], ["Si", 0.6148, 0.3838, 0.3982], ["Ge", 0.8713, 0.1254, 0.4059], ["Si", 0.6224, 0.881, 0.4036], ["Ge", 0.8809, 0.6207, 0.4054], ["Si", 0.9949, 0.2464, 0.3575], ["Ge", 0.2397, 0.991, 0.356], ["Si", 0.9972, 0.7461, 0.3574], ["Ge", 0.252, 0.5029, 0.3594], ["Si", 0.4985, 0.2484, 0.3565], ["Ge", 0.7487, 0.0009, 0.3583], ["Si", 0.501, 0.7501, 0.36], ["Ge", 0.7502, 0.5018, 0.3572], ["Si", 0.1223, 0.125, 0.3123], ["Ge", 0.3778, 0.375, 0.3123], ["Si", 0.1223, 0.625, 0.3123], ["Ge", 0.3778, 0.875, 0.3123], ["Si", 0.6223, 0.125, 0.3123], ["Ge", 0.8778, 0.375, 0.3123], ["Si", 0.6223, 0.625, 0.3123], ["Ge", 0.8778, 0.875, 0.3123], ["Si", 0.0027, 0.0, 0.2677], ["Ge", 0.2472, 0.25, 0.2677], ["Si", 0.0027, 0.5, 0.2677], ["Ge", 0.2472, 0.75, 0.2677], ["Si", 0.5027, 0.0, 0.2677], ["Ge", 0.7472, 0.25, 0.2677], ["Si", 0.5027, 0.5, 0.2677], ["Ge", 0.7472, 0.75, 0.2677], ["Si", 0.1223, 0.375, 0.223], ["Ge", 0.3778, 0.125, 0.223], ["Si", 0.1223, 0.875, 0.223], ["Ge", 0.3778, 0.625, 0.223], ["Si", 0.6223, 0.375, 0.223], ["Ge", 0.8778, 0.125, 0.223], ["Si", 0.6223, 0.875, 0.223], ["Ge", 0.8778, 0.625, 0.223], ["Si", 0.0027, 0.25, 0.1784], ["Ge", 0.2472, 0.0, 0.1784], ["Si", 0.0027, 0.75, 0.1784], ["Ge", 0.2472, 0.5, 0.1784], ["Si", 0.5027, 0.25, 0.1784], ["Ge", 0.7472, 0.0, 0.1784], ["Si", 0.5027, 0.75, 0.1784], ["Ge", 0.7472, 0.5, 0.1784], ["Si", 0.1223, 0.125, 0.1338], ["Ge", 0.3778, 0.375, 0.1338], ["Si", 0.1223, 0.625, 0.1338], ["Ge", 0.3778, 0.875, 0.1338], ["Si", 0.6223, 0.125, 0.1338], ["Ge", 0.8778, 0.375, 0.1338], ["Si", 0.6223, 0.625, 0.1338], ["Ge", 0.8778, 0.875, 0.1338], ["Si", 0.0018, 0.002, 0.0885], ["Ge", 0.2443, 0.2554, 0.089], ["Si", 0.9981, 0.5029, 0.0883], ["Ge", 0.2523, 0.7517, 0.0878], ["Si", 0.4964, 0.0034, 0.0895], ["Ge", 0.7506, 0.2509, 0.0901], ["Si", 0.4985, 0.507, 0.0884], ["Ge", 0.743, 0.755, 0.0881], ["Si", 0.1193, 0.3797, 0.0434], ["Ge", 0.3777, 0.1356, 0.0453], ["Si", 0.131, 0.8837, 0.0451], ["Ge", 0.3921, 0.6426, 0.039], ["Si", 0.625, 0.3806, 0.0488], ["Ge", 0.8793, 0.1305, 0.0438], ["Si", 0.6075, 0.8752, 0.045], ["Ge", 0.8782, 0.6338, 0.0435], ["Si", 0.0229, 0.2333, 0.9991], ["Ge", 0.2339, 0.0327, 0.9988], ["Si", 0.0294, 0.7406, 0.0039], ["Ge", 0.2307, 0.527, 0.9982], ["Si", 0.5243, 0.2448, 0.0051], ["Ge", 0.7196, 0.0251, 0.0057], ["Si", 0.5115, 0.7137, 0.9757], ["Ge", 0.7283, 0.5187, 0.001], ["N", 0.579, 0.1594, 0.4655], ["Zr", 0.6877, 0.4864, 0.7813], ["O", 0.1404, 0.3475, 0.8804], ["O", 0.155, 0.7788, 0.621], ["O", 0.9833, 0.2336, 0.6429], ["N", 0.3508, 0.4974, 0.7444], ["N", 0.7249, 0.5778, 0.8388], ["Ti", 0.1916, 0.457, 0.7211], ["O", 0.2509, 0.0492, 0.6487], ["Ti", 0.7586, 0.1258, 0.8575], ["O", 0.2739, 0.7568, 0.7808], ["O", 0.664, 0.0127, 0.8789], ["O", 0.5907, 0.9733, 0.5701], ["O", 0.6505, 0.2007, 0.8215], ["O", 0.4094, 0.6811, 0.9399], ["Zr", 0.1203, 0.7579, 0.8231], ["O", 0.9738, 0.8127, 0.9636], ["O", 0.0631, 0.683, 0.5475], ["O", 0.2888, 0.2117, 0.9245], ["O", 0.7102, 0.0585, 0.6602], ["Ti", 0.1345, 0.9419, 0.6345], ["N", 0.2274, 0.6591, 0.871], ["O", 0.8819, 0.4793, 0.784], ["Ti", 0.0141, 0.2752, 0.7045], ["O", 0.1226, 0.1132, 0.4607], ["O", 0.6966, 0.0458, 0.7538], ["Ti", 0.4865, 0.2535, 0.8359], ["O", 0.6179, 0.6146, 0.9774], ["O", 0.9853, 0.6183, 0.8942], ["O", 0.8208, 0.8037, 0.6231], ["O", 0.3091, 0.2763, 0.4805], ["O", 0.8645, 0.1806, 0.7085], ["O", 0.9457, 0.7048, 0.6921], ["O", 0.564, 0.7807, 0.8827], ["O", 0.3275, 0.8911, 0.5703], ["Ti", 0.3282, 0.0347, 0.8987], ["O", 0.8986, 0.4053, 0.866], ["Ti", 0.6403, 0.0962, 0.6014], ["Ti", 0.8493, 0.3447, 0.9174], ["O", 0.0726, 0.9281, 0.7916], ["Ti", 0.6762, 0.8872, 0.9167], ["O", 0.1389, 0.6036, 0.4634], ["O", 0.1306, 0.3688, 0.6745], ["O", 0.0803, 0.9897, 0.5809], ["Ti", 0.2186, 0.7665, 0.5523], ["Ti", 0.9503, 0.0377, 0.5511], ["O", 0.2537, 0.5791, 0.6707], ["O", 0.1675, 0.0638, 0.8858], ["Ti", 0.4621, 0.2617, 0.5011], ["O", 0.033, 0.5627, 0.6353], ["Ti", 0.2352, 0.1624, 0.7632], ["O", 0.6186, 0.1443, 0.9876], ["Ti", 0.8968, 0.5741, 0.8367], ["O", 0.5596, 0.6291, 0.6678], ["Ti", 0.9544, 0.781, 0.9069], ["O", 0.4566, 0.9525, 0.4871], ["Ti", 0.4387, 0.9884, 0.5453], ["O", 0.919, 0.4203, 0.7036], ["O", 0.9765, 0.1744, 0.874], ["O", 0.8705, 0.0044, 0.8315], ["Ti", 0.1062, 0.6741, 0.6655], ["O", 0.7823, 0.4507, 0.953], ["O", 0.0921, 0.1239, 0.7255], ["O", 0.7478, 0.2273, 0.9042], ["O", 0.287, 0.0097, 0.76], ["O", 0.3144, 0.23, 0.7117], ["O", 0.3758, 0.2347, 0.7906], ["Ti", 0.8572, 0.8647, 0.7954], ["O", 0.0933, 0.5828, 0.7302], ["Ti", 0.8224, 0.3003, 0.5448], ["Ti", 0.1353, 0.5322, 0.8862], ["O", 0.7491, 0.5998, 0.7284], ["O", 0.468, 0.4106, 0.6802], ["O", 0.4942, 0.1273, 0.6305], ["Ti", 0.1145, 0.2031, 0.9149], ["O", 0.5323, 0.3986, 0.7958], ["O", 0.4421, 0.9542, 0.6976], ["Ti", 0.3942, 0.6356, 0.7768], ["O", 0.628, 0.6223, 0.4605], ["O", 0.7987, 0.797, 0.8929], ["O", 0.003, 0.4595, 0.4963], ["N", 0.1166, 0.132, 0.9752], ["Ti", 0.6142, 0.6997, 0.7142], ["O", 0.4277, 0.1495, 0.5457], ["Ti", 0.8469, 0.8347, 0.6731], ["O", 0.8939, 0.9049, 0.7401], ["Ti", 0.0237, 0.4051, 0.6168], ["O", 0.1181, 0.6369, 0.9843], ["O", 0.9475, 0.1936, 0.5389], ["O", 0.9533, 0.9715, 0.4953], ["Zr", 0.473, 0.3208, 0.7376], ["O", 0.4409, 0.3694, 0.8756], ["O", 0.6777, 0.8436, 0.6998], ["Ti", 0.36, 0.3548, 0.9249], ["O", 0.9819, 0.296, 0.952], ["Ti", 0.0531, 0.9596, 0.728], ["O", 0.4672, 0.3313, 0.968], ["O", 0.8801, 0.2323, 0.796], ["O", 0.7775, 0.3222, 0.4894], ["Ti", 0.4118, 0.5589, 0.6851], ["N", 0.5147, 0.4154, 0.4961], ["O", 0.1298, 0.1634, 0.811], ["O", 0.6787, 0.3313, 0.7413], ["Ti", 0.6199, 0.7073, 0.8336], ["O", 0.2254, 0.8167, 0.496], ["N", 0.1704, 0.8544, 0.702], ["Ti", 0.6121, 0.0132, 0.7065], ["O", 0.447, 0.6501, 0.8348], ["O", 0.8334, 0.0546, 0.5947], ["O", 0.702, 0.8212, 0.8015], ["Ti", 0.384, 0.733, 0.8841], ["Ti", 0.9184, 0.5613, 0.7294], ["O", 0.3232, 0.9832, 0.9543], ["O", 0.5293, 0.1585, 0.7127], ["O", 0.8843, 0.4032, 0.5854], ["Ti", 0.7648, 0.1992, 0.7574], ["Ti", 0.3883, 0.1075, 0.6733], ["O", 0.5717, 0.6358, 0.7726], ["O", 0.4283, 0.7226, 0.7236], ["O", 0.0797, 0.5119, 0.8287], ["N", 0.9422, 0.715, 0.8058], ["O", 0.2743, 0.619, 0.5443], ["Zr", 0.0284, 0.322, 0.8236], ["O", 0.5679, 0.8441, 0.9638], ["O", 0.4394, 0.1238, 0.867], ["N", 0.9794, 0.9707, 0.6659], ["O", 0.6911, 0.2273, 0.5707], ["Ti", 0.3141, 0.866, 0.7307], ["Ti", 0.1215, 0.5446, 0.5324], ["O", 0.7688, 0.969, 0.9559], ["O", 0.1112, 0.3414, 0.7568], ["O", 0.1257, 0.4217, 0.5742], ["Ti", 0.8822, 0.1027, 0.651], ["Ti", 0.0415, 0.0259, 0.843], ["O", 0.2442, 0.4739, 0.9417], ["O", 0.3401, 0.8862, 0.8726], ["N", 0.0528, 0.8702, 0.8711]]}, "structure_after_r2scan": {"lattice_angstrom": [[11.106, 0.0, 0.0], [0.0, 11.106, 0.0], [0.0, 0.0, 31.121]], "sites_fractional": [["Si", 0.0157, 0.0148, 0.4482], ["Ge", 0.2264, 0.218, 0.4386], ["Si", 0.0312, 0.504, 0.4469], ["Ge", 0.2246, 0.7374, 0.4448], ["Si", 0.513, 0.0244, 0.4472], ["Ge", 0.7115, 0.2395, 0.4462], ["Si", 0.5329, 0.5019, 0.4534], ["Ge", 0.7208, 0.7201, 0.4365], ["Si", 0.1193, 0.3685, 0.3991], ["Ge", 0.3749, 0.1114, 0.3976], ["Si", 0.1092, 0.8721, 0.4012], ["Ge", 0.3846, 0.6192, 0.4098], ["Si", 0.6165, 0.3783, 0.3993], ["Ge", 0.8701, 0.1248, 0.4067], ["Si", 0.6174, 0.8838, 0.4023], ["Ge", 0.8857, 0.6143, 0.4037], ["Si", 0.9941, 0.2451, 0.3573], ["Ge", 0.2399, 0.9913, 0.3555], ["Si", 0.9971, 0.7465, 0.3564], ["Ge", 0.2517, 0.5013, 0.359], ["Si", 0.4981, 0.2477, 0.3561], ["Ge", 0.7501, 0.0004, 0.3577], ["Si", 0.4983, 0.7461, 0.3593], ["Ge", 0.7464, 0.4979, 0.3566], ["Si", 0.1223, 0.125, 0.3123], ["Ge", 0.3778, 0.375, 0.3123], ["Si", 0.1223, 0.625, 0.3123], ["Ge", 0.3778, 0.875, 0.3123], ["Si", 0.6223, 0.125, 0.3123], ["Ge", 0.8778, 0.375, 0.3123], ["Si", 0.6223, 0.625, 0.3123], ["Ge", 0.8778, 0.875, 0.3123], ["Si", 0.0027, 0.0, 0.2677], ["Ge", 0.2472, 0.25, 0.2677], ["Si", 0.0027, 0.5, 0.2677], ["Ge", 0.2472, 0.75, 0.2677], ["Si", 0.5027, 0.0, 0.2677], ["Ge", 0.7472, 0.25, 0.2677], ["Si", 0.5027, 0.5, 0.2677], ["Ge", 0.7472, 0.75, 0.2677], ["Si", 0.1223, 0.375, 0.223], ["Ge", 0.3778, 0.125, 0.223], ["Si", 0.1223, 0.875, 0.223], ["Ge", 0.3778, 0.625, 0.223], ["Si", 0.6223, 0.375, 0.223], ["Ge", 0.8778, 0.125, 0.223], ["Si", 0.6223, 0.875, 0.223], ["Ge", 0.8778, 0.625, 0.223], ["Si", 0.0027, 0.25, 0.1784], ["Ge", 0.2472, 0.0, 0.1784], ["Si", 0.0027, 0.75, 0.1784], ["Ge", 0.2472, 0.5, 0.1784], ["Si", 0.5027, 0.25, 0.1784], ["Ge", 0.7472, 0.0, 0.1784], ["Si", 0.5027, 0.75, 0.1784], ["Ge", 0.7472, 0.5, 0.1784], ["Si", 0.1223, 0.125, 0.1338], ["Ge", 0.3778, 0.375, 0.1338], ["Si", 0.1223, 0.625, 0.1338], ["Ge", 0.3778, 0.875, 0.1338], ["Si", 0.6223, 0.125, 0.1338], ["Ge", 0.8778, 0.375, 0.1338], ["Si", 0.6223, 0.625, 0.1338], ["Ge", 0.8778, 0.875, 0.1338], ["Si", 0.0024, 0.0001, 0.0887], ["Ge", 0.2461, 0.2524, 0.089], ["Si", 0.9997, 0.4992, 0.0882], ["Ge", 0.2557, 0.7477, 0.0876], ["Si", 0.5012, 0.9992, 0.0899], ["Ge", 0.7532, 0.2483, 0.0899], ["Si", 0.5007, 0.5043, 0.0882], ["Ge", 0.7435, 0.7545, 0.0886], ["Si", 0.1169, 0.3705, 0.0427], ["Ge", 0.3801, 0.1301, 0.0455], ["Si", 0.1302, 0.8773, 0.0457], ["Ge", 0.3919, 0.634, 0.0374], ["Si", 0.6262, 0.3762, 0.0483], ["Ge", 0.876, 0.1214, 0.0424], ["Si", 0.5999, 0.8613, 0.0451], ["Ge", 0.8782, 0.6293, 0.0437], ["Si", 0.0227, 0.2223, 0.999], ["Ge", 0.2357, 0.0228, 0.0006], ["Si", 0.0323, 0.7315, 0.0046], ["Ge", 0.2312, 0.5144, 0.9986], ["Si", 0.5286, 0.2363, 0.0052], ["Ge", 0.7146, 0.0097, 0.0067], ["Si", 0.5145, 0.7092, 0.9771], ["Ge", 0.7311, 0.5128, 0.0008], ["N", 0.5773, 0.1548, 0.4664], ["Zr", 0.6995, 0.4584, 0.7804], ["O", 0.1466, 0.3265, 0.8802], ["O", 0.1648, 0.7575, 0.6198], ["O", 0.9972, 0.2095, 0.6395], ["N", 0.3605, 0.4723, 0.7434], ["N", 0.7362, 0.5537, 0.8373], ["Ti", 0.2034, 0.4338, 0.7188], ["O", 0.2613, 0.0225, 0.6492], ["Ti", 0.7666, 0.1051, 0.8577], ["O", 0.285, 0.7345, 0.7802], ["O", 0.6713, 0.992, 0.8779], ["O", 0.6019, 0.9556, 0.5644], ["O", 0.6589, 0.179, 0.8218], ["O", 0.4183, 0.6607, 0.9396], ["Zr", 0.1311, 0.7397, 0.8238], ["O", 0.979, 0.8018, 0.963], ["O", 0.0711, 0.6673, 0.5478], ["O", 0.2943, 0.1953, 0.9262], ["O", 0.7268, 0.0256, 0.6584], ["Ti", 0.1449, 0.9209, 0.6307], ["N", 0.2408, 0.6352, 0.8694], ["O", 0.896, 0.4591, 0.7828], ["Ti", 0.0267, 0.2518, 0.701], ["O", 0.1228, 0.1082, 0.4605], ["O", 0.7132, 0.0207, 0.7514], ["Ti", 0.4936, 0.2298, 0.8357], ["O", 0.632, 0.621, 0.9774], ["O", 0.9965, 0.599, 0.8929], ["O", 0.8309, 0.7789, 0.6225], ["O", 0.3037, 0.2675, 0.4845], ["O", 0.875, 0.159, 0.7042], ["O", 0.9572, 0.6805, 0.6911], ["O", 0.5762, 0.7549, 0.8799], ["O", 0.3329, 0.8768, 0.5698], ["Ti", 0.3364, 0.0131, 0.9005], ["O", 0.9059, 0.3847, 0.8655], ["Ti", 0.6546, 0.0682, 0.5994], ["Ti", 0.8499, 0.3324, 0.9176], ["O", 0.0851, 0.9079, 0.7921], ["Ti", 0.6813, 0.869, 0.9171], ["O", 0.1378, 0.6017, 0.4612], ["O", 0.1435, 0.3449, 0.6715], ["O", 0.09, 0.9728, 0.5781], ["Ti", 0.2246, 0.7534, 0.5496], ["Ti", 0.9595, 0.0228, 0.5479], ["O", 0.2671, 0.5561, 0.6689], ["O", 0.1782, 0.0467, 0.8856], ["Ti", 0.4594, 0.2552, 0.5019], ["O", 0.0459, 0.5396, 0.6345], ["Ti", 0.2402, 0.1467, 0.762], ["O", 0.6198, 0.1338, 0.9874], ["Ti", 0.9068, 0.5539, 0.8359], ["O", 0.5715, 0.6057, 0.6679], ["Ti", 0.9633, 0.7616, 0.9073], ["O", 0.4519, 0.948, 0.4862], ["Ti", 0.4434, 0.9777, 0.5446], ["O", 0.932, 0.3963, 0.7021], ["O", 0.9847, 0.1512, 0.8724], ["O", 0.8791, 0.9838, 0.8297], ["Ti", 0.1192, 0.6518, 0.6644], ["O", 0.7829, 0.4411, 0.9523], ["O", 0.0983, 0.1049, 0.7234], ["O", 0.7552, 0.2095, 0.9039], ["O", 0.276, 0.986, 0.7544], ["O", 0.3273, 0.2044, 0.71], ["O", 0.3854, 0.2054, 0.789], ["Ti", 0.8671, 0.8448, 0.7939], ["O", 0.1054, 0.5584, 0.729], ["Ti", 0.8271, 0.286, 0.5461], ["Ti", 0.1457, 0.5116, 0.8855], ["O", 0.7608, 0.5726, 0.7273], ["O", 0.4797, 0.3857, 0.6797], ["O", 0.5086, 0.0873, 0.631], ["Ti", 0.1213, 0.1847, 0.9154], ["O", 0.542, 0.373, 0.7942], ["O", 0.454, 0.9278, 0.6992], ["Ti", 0.404, 0.6107, 0.7762], ["O", 0.6267, 0.6165, 0.4631], ["O", 0.809, 0.779, 0.8934], ["O", 0.008, 0.4519, 0.4945], ["N", 0.1191, 0.1217, 0.9756], ["Ti", 0.6275, 0.6748, 0.7142], ["O", 0.4349, 0.1371, 0.5477], ["Ti", 0.8608, 0.8126, 0.6721], ["O", 0.915, 0.8828, 0.739], ["Ti", 0.0383, 0.3841, 0.614], ["O", 0.1216, 0.6282, 0.9847], ["O", 0.9529, 0.1797, 0.5388], ["O", 0.955, 0.9613, 0.4925], ["Zr", 0.4839, 0.294, 0.7364], ["O", 0.4419, 0.347, 0.8736], ["O", 0.6931, 0.8182, 0.6999], ["Ti", 0.3644, 0.3388, 0.9244], ["O", 0.9832, 0.2809, 0.9508], ["Ti", 0.0742, 0.937, 0.7284], ["O", 0.4734, 0.3213, 0.9667], ["O", 0.8911, 0.2151, 0.7924], ["O", 0.7775, 0.3126, 0.4922], ["Ti", 0.4245, 0.5344, 0.6845], ["N", 0.5129, 0.4065, 0.4939], ["O", 0.1385, 0.1442, 0.8098], ["O", 0.6901, 0.3063, 0.7393], ["Ti", 0.6308, 0.6842, 0.8313], ["O", 0.2221, 0.8118, 0.4952], ["N", 0.1804, 0.8215, 0.7018], ["Ti", 0.6255, 0.9872, 0.7048], ["O", 0.4588, 0.6295, 0.8327], ["O", 0.8431, 0.0276, 0.5918], ["O", 0.7111, 0.7972, 0.7978], ["Ti", 0.3972, 0.7115, 0.8842], ["Ti", 0.9297, 0.537, 0.7279], ["O", 0.3216, 0.9676, 0.9559], ["O", 0.5436, 0.1325, 0.7116], ["O", 0.8952, 0.3882, 0.5855], ["Ti", 0.7794, 0.1753, 0.7537], ["Ti", 0.4, 0.0789, 0.6736], ["O", 0.5829, 0.6051, 0.7708], ["O", 0.4407, 0.6979, 0.7237], ["O", 0.0883, 0.4889, 0.828], ["N", 0.9526, 0.6977, 0.8067], ["O", 0.2817, 0.607, 0.5377], ["Zr", 0.0356, 0.3019, 0.8233], ["O", 0.5559, 0.8379, 0.956], ["O", 0.4469, 0.1035, 0.8679], ["N", 0.9943, 0.9474, 0.6639], ["O", 0.7019, 0.2077, 0.5736], ["Ti", 0.3228, 0.8396, 0.7305], ["Ti", 0.1301, 0.5313, 0.53], ["O", 0.768, 0.9507, 0.9571], ["O", 0.1288, 0.3151, 0.7544], ["O", 0.1385, 0.4059, 0.5713], ["Ti", 0.8966, 0.0774, 0.6478], ["Ti", 0.0509, 0.006, 0.8434], ["O", 0.2461, 0.457, 0.9413], ["O", 0.3484, 0.8646, 0.8743], ["N", 0.0626, 0.8518, 0.8711]]}, "definitions": "The barrier for holes is the channel's valence edge less the insulator's, and that for electrons is the insulator's conduction edge less the channel's. By our own rule, the glass's valence edge passes over one filled level for every 20 anions, which in oxides usually puts it 0.2 to 0.7 eV under the highest, and with nitrogen can put it further. Its conduction edge passes over up to as many empty levels that are spread over fewer than ten atoms.", "run_times": ["r²SCAN and HSE06 on the channel's crystal in our DFT code (8 atoms): 40 s on 16 vCPUs (AMD EPYC).", "melt, quench and vibrations of the glass with PET-MAD, 6 runs (105 atoms): 2,670 to 7,384 s each on 4 vCPUs (AMD EPYC).", "r²SCAN relaxation of the glass in our DFT code, 6 runs (105 atoms): 166 to 829 s each on 16 vCPUs (AMD EPYC, Intel Xeon).", "levels of the glass in our DFT code, once with HSE06 and twice with dielectric-dependent PBE0, 6 runs (105 atoms): 437 to 533 s each on 16 vCPUs (AMD EPYC, Intel Xeon).", "melt and quench of the insulator on the channel with PET-MAD, 10 runs (225 atoms): 914 to 1,251 s each on 16 vCPUs (AMD EPYC, Intel Xeon).", "r²SCAN relaxation of the stack in our DFT code, 10 runs (225 atoms): 225 to 494 s each on 16 vCPUs (AMD EPYC, Intel Xeon)."]}